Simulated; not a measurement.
{"formula": "Ti4GeSi7", "space_group": "I2_12_12_1", "property": "vacancy", "of": {"defect": "Ti vacancy", "site": ["Ti", "4c", 0, 0.25, 0.8766], "charge": 0}, "method": {"name": "r²SCAN supercell, relaxed in a fixed cell", "program": "dft", "known_error": "In 25 pure metals the vacancy's energy was 0.3 eV from the measured one on average and up to 1.1 eV off; no alloy or metallic compound was checked, and of magnetic compounds only two oxides, whose O vacancies were 0.3 and 0.9 eV too high."}, "notes": ["It is in a supercell of 96 atoms that repeats every 11.9 Å.", "In the compound the chemical potential of Ti is at most its element's, and wherever it is lower, the vacancy costs less by as much.", "An element's sites are numbered in the order in which the structure lists them."], "structure": {"cell": {"a": 8.28, "b": 8.553, "c": 9.618}, "sites": [["Ti", "4a", 0.2494, 0, 0.25], ["Ti", "4b", 0.25, 0.5006, 0], ["Ti", "4c", 0, 0.25, 0.3747], ["Ti", "4c", 0, 0.25, 0.8766], ["Ge", "4a", 0.5862, 0, 0.25], ["Si", "4a", 0.9164, 0, 0.25], ["Si", "8d", 0.0894, 0.0015, 0.0031], ["Si", "8d", 0.1624, 0.2509, 0.1257], ["Si", "8d", 0.1633, 0.2461, 0.6218]], "relaxed_in": "r²SCAN", "starting_structure": "an ordered model of a disordered alloy, made by putting other elements into a structure from the Materials Project or the Crystallography Open Database and relaxing it with the learned potential PET-OMat"}, "values": {"formation_energy_with_its_atom_put_in_its_element_eV": 3.89, "the_same_with_no_atom_moved_eV": 4.18, "element_as": "ω-Ti (space group P6/mmm, lower in r²SCAN than its usual form)", "change_of_net_moment_muB": 0.0}, "ground_state": {"method": "r²SCAN", "program": "dft", "energy_above_hull_meV_per_atom": 45, "magnetic_order": "none"}, "notes_on_the_results": {"notes": ["Of the sites that DFT relaxed, the cheapest is Ti4.", "Relaxing moves the nearest atoms: 8 Si by between 0.09 Å inwards and 0.03 Å outwards; 2 Ge by 0.18 Å inwards on average.", "A learned potential (PET-OMat) gave DFT its first guesses, and found no other low minimum by pushing the atoms around this vacancy. Also relaxed: Ti2, 0.06 eV higher (its largest move is Si's 0.13 Å); Ti1, 0.23 eV higher (its largest move is Si's 0.16 Å); Ti3, 0.29 eV higher (its largest move is Si's 0.15 Å). Part of that comparison is only on the relaxation's coarser k-points."]}, "run_times": {"this_property": ["The learned potential PET-OMat, relaxations of a supercell with a vacancy (95 atoms, 4 defect positions): 42 s on 16 vCPUs (AMD EPYC).", "r²SCAN relaxation in a fixed cell, 5 runs (16 k-points): from 73 s (95 atoms, 4 steps) to 2.3 min (95 atoms, 5 steps) on 16 vCPUs (AMD EPYC), summing to 7.8 min.", "r²SCAN single point, 14 runs (95 atoms): from 42 s (16 k-points) to 5.3 min (5×5×5 k-mesh) on 16 vCPUs (AMD EPYC), summing to 30 min.", "r²SCAN single point, 2 runs (24 atoms): 23 s (4×4×4 k-mesh) and 2.1 min (500 k-points) on 4 vCPUs.", "Together these used 10 vCPU-hours.", "Its runs, timed or not, include those on the perfect crystal, but not any shared ones behind its element's energy."]}}